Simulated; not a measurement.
{"formula": "Ca8NiPd2", "space_group": "Cm", "property": "electric field gradients and quadrupole couplings", "method": {"name": "r²SCAN", "program": "our DFT code", "known_error": "In our tests on 74 crystals, 83 quadrupole couplings of various elements lay typically 10% from the measured ones, and within 25% four times in five, though small ones can be far off."}, "notes": ["The gradients are for atoms at rest. Vzz is the tensor's principal value of largest size. A coupling is the size of eQVzz/h, for the isotope's tabulated quadrupole moment Q (Stone, IAEA, INDC(NDS)-0833, 2021). A site's number counts its element's sites in the structure's order.", "The gradient at Pd is what is left of large parts that cancel. In our repeats of gradients over 0.3 × 10²¹ V/m² that passed our other checks, our DFT code's and VASP's sizes differed by over a quarter at 3 of 36 sites of Pd and 12 of 55 of Pt.", "The gradient at Ni is less sure than the known error says. In our repeats of gradients over 0.3 × 10²¹ V/m² that passed our other checks, our DFT code's and VASP's sizes differed by over a quarter at 17 of 48 sites of Ni and 12 of 44 of Ir, against 4% of all others."], "caution": "Some of these results are doubtful; see the notes after them.", "structure": {"cell": {"a": 8.686, "b": 12.927, "c": 6.378, "beta": 109.39}, "sites": [["Ca", "2a", 0, 0, 0], ["Ca", "2a", 0.2905, 0, 0.6208], ["Ca", "4b", 0.1373, 0.2946, 0.7959], ["Ca", "4b", 0.3509, 0.369, 0.3899], ["Ca", "4b", 0.4366, 0.133, 0.1869], ["Ni", "2a", 0.6386, 0, 0.0123], ["Pd", "4b", 0.1534, 0.1848, 0.3199]], "relaxed_in": "r²SCAN", "starting_structure": "a calculated one from the Alexandria database"}, "values": {"sites": {"Ca1": {"Vzz_1e21_V_per_m2": 0.97, "asymmetry": 0.72, "Vzz_axis": "at 66° to its shortest bond (to Pd)", "isotope": "43Ca", "quadrupole_coupling_size_MHz": 0.959, "highest_NQR_line_MHz": 0.194}, "Ca2": {"Vzz_1e21_V_per_m2": 2.32, "asymmetry": 0.07, "Vzz_axis": "at 82° to its shortest bond (to Pd)", "isotope": "43Ca", "quadrupole_coupling_size_MHz": 2.29, "highest_NQR_line_MHz": 0.49}, "Ca3": {"Vzz_1e21_V_per_m2": -2.22, "asymmetry": 0.63, "Vzz_axis": "at 30° to its shortest bond (to Ni)", "isotope": "43Ca", "quadrupole_coupling_size_MHz": 2.19, "highest_NQR_line_MHz": 0.449}, "Ca4": {"Vzz_1e21_V_per_m2": 1.32, "asymmetry": 0.57, "Vzz_axis": "at 73° to its shortest bond (to Pd)", "isotope": "43Ca", "quadrupole_coupling_size_MHz": 1.3, "highest_NQR_line_MHz": 0.269}, "Ca5": {"Vzz_1e21_V_per_m2": 2.89, "asymmetry": 0.51, "Vzz_axis": "at 86° to its shortest bond (to Ni)", "isotope": "43Ca", "quadrupole_coupling_size_MHz": 2.85, "highest_NQR_line_MHz": 0.593}, "Ni": {"Vzz_1e21_V_per_m2": 1.08, "asymmetry": 0.72, "isotope": "61Ni", "quadrupole_coupling_size_MHz": 4.25, "highest_NQR_line_MHz": 2.3}, "Pd": {"Vzz_1e21_V_per_m2": -7.49, "asymmetry": 0.39, "isotope": "105Pd", "quadrupole_coupling_size_MHz": 120, "highest_NQR_line_MHz": 34.9}}}, "ground_state": {"method": "r²SCAN", "program": "our DFT code", "energy_above_hull_meV_per_atom": 99, "magnetic_order": "none"}, "notes_on_the_results": {"notes": ["At Ni and Pd, a coarser mesh of k-points may change the gradient by up to a quarter, or by 0.04 × 10²¹ V/m² where it is small."]}, "run_times": {"this_property": ["Our DFT code, r²SCAN single point with electric field gradients, 2 runs (11 atoms): 17 s (270 k-points) and 70 s (576 k-points) on 16 vCPUs."]}}